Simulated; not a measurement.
{"formula": "SrCd2Ga2", "space_group": "I4/mmm", "property": "plasma frequency and Fermi velocity", "method": {"name": "r²SCAN", "program": "The DFT code and BoltzTraP2 26.3.1", "known_error": "In our tests on 28 metals, its plasma frequencies missed the measured ones by 13% in the median and were mostly too high, most of all in the magnets Fe and FeSn, at 1.7 and 2.6 times the measured."}, "notes": ["BoltzTraP2 interpolated the bands from 399 irreducible k-points. The sums over the Fermi surface are at 300 K, without spin–orbit coupling. The plasma frequency is Drude's, unscreened. All electrons are taken to have one mean free path λ, which isn't calculated. Correlations that make electrons heavier are left out."], "structure": {"cell": {"a": 4.54, "c": 11.35}, "sites": [["Sr", "2a", 0, 0, 0], ["Cd", "4d", 0, 0.5, 0.25], ["Ga", "4e", 0, 0, 0.3906]], "relaxed_in": "r²SCAN", "starting_structure": "a calculated one from the Materials Project"}, "values": {"plasma_frequency_eV": 5.64, "rms_fermi_velocity_1e5_m_per_s": 9.48, "resistivity_times_mean_free_path_1e-16_ohm_m2": 14.9, "lowest_plasma_frequency_eV": 5.12, "highest_plasma_frequency_eV": 6.57, "resistivity_times_mean_free_path_along_best_axis_1e-16_ohm_m2": 11.6, "resistivity_times_mean_free_path_along_worst_axis_1e-16_ohm_m2": 17.4}, "ground_state": {"method": "r²SCAN", "program": "dft", "energy_above_hull_meV_per_atom": 0, "magnetic_order": "none"}, "notes_on_the_results": {"notes": ["The plasma frequency is 5.12 eV in the ab plane and 6.57 along c, with a root mean square of 5.64. On their own k-mesh, these sums have 0.32 states per eV and atom at the Fermi level.", "The resistivity times λ is 17.4 × 10⁻¹⁶ Ω m² in the ab plane and 11.6 along c, with a harmonic mean of 14.9."]}, "run_times": {"this_property": ["r²SCAN single point with band energies, 4 runs (5 atoms, 400 k-points): from 12 s (bands at 66 k-points) to 22 s (bands at 320 k-points) on 4 vCPUs (AMD EPYC), summing to 65 s.", "r²SCAN single point with band energies (5 atoms, 400 k-points, bands at 399 k-points): 11 s on 16 vCPUs (AMD EPYC).", "BoltzTraP2, band interpolation and Boltzmann transport, 3 runs (5 atoms, 3 bands): from 8 s (66 irreducible k-points) to 8 s (399 irreducible k-points) on 4 vCPUs, summing to 24 s.", "Together these used 8.9 vCPU-minutes."]}}